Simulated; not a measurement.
{"formula": "FeNi14Zn", "space_group": "Amm2", "property": "Bader charges", "method": {"name": "r²SCAN, with Bader's analysis of the density", "program": "our DFT code", "known_error": "In our tests on over 100 crystals, our DFT code's and VASP's mean charges of an element differed by 0.01 e in the median, and by about 0.3 e at most, in perchlorates, where our DFT code's match a calculation with all the electrons."}, "notes": ["Sites are numbered by element in the order of the structure's list, and are given only where an element's atoms differ by 0.05 e or more.", "A Bader charge is not an oxidation state: in a salt it's usually smaller, and in an alloy it also counts how the atoms share the space.", "Our own script averages the atoms' charges, and gives any maximum of the density on a bond between two like atoms of a non-metal or metalloid to those atoms.", "Electrons between the atoms, as in an electride, count as an atom's unless the density has a maximum there.", "The remaining notes are on the crystal's structure and ground state.", "r²SCAN puts the magnetic metals Cr, Fe and Co too low in energy beside many of their compounds, so one that has been made can seem unstable, most of all where that element is among its competing phases.", "r²SCAN can give a metal moments that are too large, or that the real one lacks, and can choose the wrong order."], "values": {"mean_charges_e": {"Fe": 0.45, "Ni": -0.05, "Zn": 0.23}, "charges_of_unlike_sites_e": {"Ni1": 0.01, "Ni2": -0.01, "Ni3": -0.04, "Ni4": -0.01, "Ni5": -0.14, "Ni6": -0.03, "Ni7": -0.06}, "mean_basin_volumes_Å3": {"Fe": 10.2, "Ni": 10.8, "Zn": 10.4}}, "structure": {"cell": {"a": 8.089, "b": 4.978, "c": 8.536}, "sites": [["Fe", "2a", 0, 0, 0], ["Ni", "2b", 0.5, 0, 0.1638], ["Ni", "2b", 0.5, 0, 0.6637], ["Ni", "4c", 0.2499, 0, 0.8323], ["Ni", "4c", 0.2516, 0, 0.3312], ["Ni", "4d", 0, 0.2487, 0.7493], ["Ni", "4e", 0.5, 0.2501, 0.9126], ["Ni", "8f", 0.2514, 0.2485, 0.0818], ["Zn", "2a", 0, 0, 0.4995]], "relaxed_in": "r²SCAN", "starting_structure": "a calculated one from the Alexandria database"}, "ground_state": {"method": "r²SCAN", "program": "our DFT code", "energy_above_hull_meV_per_atom": 50, "magnetic_order": "ferromagnetic"}, "run_times": {"this_property": ["Our DFT code, r²SCAN single point with Bader charges (16 atoms, 1,372 k-points, spin-polarised): 5.0 min on 16 vCPUs (AMD EPYC)."]}}